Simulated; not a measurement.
{"formula": "Mo2OCl8", "space_group": "C2/m", "property": "relaxed structure and formation energy", "method": {"name": "r²SCAN+U+rVV10 (U = 2.7 eV on Mo)", "program": "dft", "known_error": "On oxides and halides with a U in our tests, it missed measured formation enthalpies by 0.03 eV per atom and volumes by 2% on average. Its competing phases and elements may have used any of our builds. Put on one zero, their energies agreed within 0.13 meV per atom in nine of ten, but about one magnetic run in fifty ended in another state."}, "notes": ["The hull is built from a list of measured and predicted phases of these elements, in the same method. Most of those were relaxed by a learned potential and then loosely by DFT, which in a few left the potential's cell as it was.", "The energies of the metals with a U, and of O₂, F₂ and Cl₂, each have a shift that is fitted to measured formation enthalpies.", "A label such as Cl1 counts that element's sites, in the structure's order.", "The formation energy is relative to Mo's fitted energy, O₂'s fitted energy and Cl₂'s fitted energy.", "r²SCAN+U+rVV10 can choose the wrong magnetic order, or give one to a crystal that really has none.", "A U can give moments to a compound with one d electron that really has none, as it does the metal SrVO₃, and VO₂, whose ions really pair."], "caution": "Some of these results are doubtful; see the notes after them.", "values": {"formation_energy_eV_per_atom": -1.012, "energy_above_hull_meV_per_atom": 50, "band_gap_eV": 0.45, "gap_is_direct": false, "least_direct_gap_eV": 0.66, "density_g_per_cm3": 2.89, "volume_Å3_per_atom": 25.71, "magnetic_order": "ferromagnetic", "kind_of_order_is_decided_in_this_method": false, "net_moment_μB_per_formula_unit": 2.0, "dimensions_of_bonding": 1, "is_polar": false, "nearest_neighbours_Å": {"Mo–O": 1.84, "Mo–Cl": 2.25}, "neighbours": {"Mo": "1 O at 1.84 Å and 5 Cl at 2.25 to 2.56 Å [MoOCl₅ octahedron, uneven bonds, angles 81 to 100°]", "O": "2 Mo at 1.84 Å (180° apart)", "Cl1": "2 Mo at 2.50 and 2.56 Å (99° apart)", "Cl2": "1 Mo at 2.25 Å", "Cl3": "1 Mo at 2.29 Å"}, "shortest_distances_of_other_pairs_Å": {"Mo–Mo": 3.68}, "lowest_mixture_of_other_formulas": [{"formula": "MoOCl4", "space_group": "P-1", "share_of_atoms": 0.545, "formation_energy_eV_per_atom": -1.061, "structure_is_from": "the Materials Project"}, {"formula": "MoCl5", "space_group": "P-1", "share_of_atoms": 0.273, "formation_energy_eV_per_atom": -0.9, "structure_is_from": "the Materials Project"}, {"formula": "MoCl3", "space_group": "C2/m", "share_of_atoms": 0.182, "formation_energy_eV_per_atom": -1.308, "structure_is_from": "the Materials Project"}], "energy_above_that_mixture_meV_per_atom": 50}, "measured": ["Measured on Mo2Cl8O (P2/c): volume 24.98 Å³/atom (diffraction)."], "structure": {"cell": {"a": 10.792, "b": 7.93, "c": 6.692, "beta": 99.01}, "sites": [["Mo", "4i", 0.0807, 0, 0.2633], ["O", "2a", 0, 0, 0], ["Cl", "4i", 0.1399, 0, 0.6395], ["Cl", "4i", 0.2809, 0, 0.2087], ["Cl", "8j", 0.068, 0.2876, 0.2891]], "relaxed_in": "r²SCAN+U+rVV10 (U = 2.7 eV on Mo)", "before_relaxation": {"source": "a calculated one from the Alexandria database", "space_group": "C2/m", "cell": {"a": 11.633, "b": 8.521, "c": 6.945, "beta": 96.68}, "sites": [["Mo", "4i", 0.0703, 0, 0.2583], ["O", "2a", 0, 0, 0], ["Cl", "4i", 0.1291, 0, 0.6228], ["Cl", "4i", 0.26, 0, 0.2044], ["Cl", "8j", 0.0612, 0.2711, 0.2828]]}}, "notes_on_the_results": {"notes": ["DFT reaches this structure both by itself and after a learned potential has taken the relaxation's first steps. No distortion of lower symmetry was looked for, except any that an order of spins or orbitals brings, so the crystal may be unstable against one.", "Through its 1 O and 5 Cl, Mo shares an edge with 1 Mo, and a corner with 1 Mo (Mo–O–Mo 180°).", "The strongest bonds, judged by their lengths, form chains, and the shortest contact between those is Cl–Cl at 3.37 Å.", "Another structure of this formula, one from the Materials Project in space group P2/c, lies 35 meV per atom below the crystal. That structure has a formation energy of −1.047 eV per atom and 25.0 Å³ per atom, and is listed with 44 atoms in its primitive cell. On its own mesh of k-points, that structure's gap is 0.8 eV in r²SCAN+U+rVV10 (a full calculation may find another magnetic order, and a gap that differs by about 1 eV). The Materials Project or the COD lists a sample in that space group.", "The magnetic order is undecided, since the lowest states are too close to rank with confidence.", "The gap depends on the order: in r²SCAN+U+rVV10 and on the same k-points, another state, with opposed spins and no net moment, has a gap that is 0.14 eV wider.", "Occupations of the d shells' natural orbitals, out of 1 for each spin, with U = 2.7 eV on Mo: Mo, majority 0.74, 0.73, 0.48, 0.43, 0.40 and minority 0.44, 0.37, 0.30, 0.25, 0.21.", "The electrons with a U may settle in several states, and this is the lowest that a search found in this cell.", "The band gap is indirect, from the zone-boundary point k = (1, 0, 0) to a point near k = (0, 0.25, 0.5). Both edges of the gap belong to the majority spin. The least direct gap within one spin lies at the zone-boundary point k = (0, 0, 0.5). Here k is in the reciprocal axes of the conventional cell.", "A U works against bonds between atoms of Mo or W, and favours moments in their place. In our tests the U stretched the Mo–Mo pairs of four halides 0.6 to 0.7 Å beyond their measured lengths, which r²SCAN alone missed by 0.2 to 0.3. It stretched two other crystals' by 0.2, and left several as they were. In this crystal, atoms of Mo or W have moments, and their polyhedra share edges or faces. Not all such neighbours really bond. But if these do, their moments, their couplings and the gap may be false, and a form with shorter bonds may be more stable. An oxide may also seem much more stable than it is: of 36 with such moments, the U lowered the energy above the hull in 28, and by over 100 meV per atom in 11.", "The gap in r²SCAN+U+rVV10 may be too narrow, but a U on Mo or W can also open a gap in a crystal that is really a metal."]}, "run_times": {"relaxation_and_ground_state": ["The learned potential PET-MAD, first guess at the structure, which DFT may not use (11 atoms): 29 s on 4 vCPUs (Intel Xeon).", "r²SCAN+U+rVV10 single point, 10 runs (11 atoms): from 9 s (18 k-points, spin-polarised, light settings) to 36 s (48 k-points, spin-polarised, light settings) on 4 vCPUs (Intel Xeon), summing to 2.8 min.", "r²SCAN+U+rVV10 single point, 18 runs (spin-polarised): from 5 s (22 atoms, 25 k-points, light settings) to 22 s (11 atoms, 144 k-points) on 16 vCPUs, summing to 3.9 min.", "r²SCAN+U+rVV10 relaxation, 13 runs (spin-polarised): from 6 s (11 atoms, 36 k-points, 2 steps) to 2.0 min (22 atoms, 40 k-points, 12 steps) on 16 vCPUs, summing to 10 min.", "r²SCAN+U+rVV10 search for the lowest filling of the orbitals (11 atoms, 12 k-points, spin-polarised, light settings): 2.5 min on 4 vCPUs (Intel Xeon).", "r²SCAN+U+rVV10 single point with band energies, 2 runs (11 atoms, 144 k-points, spin-polarised): 33 s (bands at 52 k-points) and 36 s (bands at 150 k-points) on 16 vCPUs (Intel Xeon).", "Together these used 4.5 vCPU-hours."]}}